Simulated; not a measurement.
{"formula": "La2CoCrO6", "space_group": "P2_1/c", "property": "relaxed structure and formation energy", "method": {"name": "r²SCAN+U (U = 2.3 eV on Co and 1 eV on Cr)", "program": "dft", "known_error": "On oxides and halides with a U in our tests, it missed measured formation enthalpies by 0.03 eV per atom and volumes by 1% on average. Its competing phases and elements may have used one too. Put on one zero, their energies agreed within 0.13 meV per atom in nine of ten, but about one magnetic run in fifty ended in another state."}, "notes": ["A learned potential took the relaxation's first steps, and DFT finished it. No distortion of lower symmetry was looked for, except any that an order of spins or orbitals brings, so the crystal may be unstable against one.", "The hull is built from a list of measured and predicted phases of these elements, in the same method. Most of those were relaxed by a learned potential and then loosely by DFT, which in a few left the potential's cell as it was.", "The energies of the metals with a U, and of O₂, F₂ and Cl₂, each have a shift that is fitted to measured formation enthalpies.", "A label such as O1 counts that element's sites, in the structure's order.", "Through its 9 O, La shares faces with 1 Co and 1 Cr, edges with 6 La, 3 Co and 3 Cr, and corners with 6 La. Through its 6 O, Co shares faces with 2 La, edges with 6 La, and corners with 6 Cr. Through its 6 O, Cr shares faces with 2 La, edges with 6 La, and corners with 6 Co.", "The formation energy is relative to double hcp La, Co's fitted energy, Cr's fitted energy and O₂'s fitted energy.", "Our list of phases has no other structure of this formula, so none was compared.", "In our tests on oxides, the gap in r²SCAN with a U missed measured ones by 0.5 eV on average, and was about as often too wide as too narrow.", "r²SCAN+U can choose the wrong magnetic order, or give one to a crystal that really has none."], "values": {"formation_energy_eV_per_atom": -2.874, "energy_above_hull_meV_per_atom": 0, "band_gap_eV": 1.63, "gap_is_direct": true, "least_direct_gap_eV": 1.63, "density_g_per_cm3": 7.02, "volume_Å3_per_atom": 11.47, "magnetic_order": "ferromagnetic", "kind_of_order_is_decided_in_this_method": true, "net_moment_μB_per_formula_unit": 3.0, "dimensions_of_bonding": 3, "is_polar": false, "nearest_neighbours_Å": {"Co–O": 1.94, "Cr–O": 1.98, "La–O": 2.41}, "neighbours": {"La": "9 O at 2.41 to 2.89 Å [3 more O at 3.07 to 3.12 Å]", "Co": "6 O at 1.94 Å [CoO₆ octahedron]", "Cr": "6 O at 1.98 Å [CrO₆ octahedron]", "O1": "1 Co at 1.94 Å, 1 Cr at 1.98 Å (Co–O–Cr 161°) and 3 La (1 at 2.45, 1 at 2.62 and 1 at 2.76 Å)", "O2": "1 Co at 1.94 Å, 1 Cr at 1.98 Å (Co–O–Cr 161°) and 3 La (1 at 2.45, 1 at 2.61 and 1 at 2.77 Å)", "O3": "1 Co at 1.94 Å, 1 Cr at 1.98 Å (Co–O–Cr 159°) and 3 La (1 at 2.41, 1 at 2.60 and 1 at 2.89 Å)"}, "shortest_distances_of_other_pairs_Å": {"La–Co": 3.24, "La–Cr": 3.25, "La–La": 3.83, "Co–Cr": 3.85}, "lowest_mixture_of_other_formulas": [{"formula": "La4Co3CrO12", "space_group": "P-1", "share_of_atoms": 0.667, "formation_energy_eV_per_atom": -2.711, "structure_is_by_analogy": true}, {"formula": "LaCrO3", "space_group": "Pnma", "share_of_atoms": 0.333, "formation_energy_eV_per_atom": -3.199, "structure_is_from": "the Materials Project"}], "energy_above_that_mixture_meV_per_atom": 0}, "structure": {"cell": {"a": 5.478, "b": 5.437, "c": 9.446, "beta": 125.35}, "sites": [["La", "4e", 0.2453, 0.0202, 0.7495], ["Co", "2a", 0, 0, 0], ["Cr", "2d", 0.5, 0, 0.5], ["O", "4e", 0.1886, 0.228, 0.4656], ["O", "4e", 0.2364, 0.7232, 0.4654], ["O", "4e", 0.3118, 0.0065, 0.2473]], "relaxed_in": "r²SCAN+U (U = 2.3 eV on Co and 1 eV on Cr)", "before_relaxation": {"source": "a guess, made by putting other elements into another crystal's structure, and relaxing or resizing it with learned potentials", "space_group": "P2_1/c", "cell": {"a": 5.442, "b": 5.441, "c": 9.41, "beta": 125.23}, "sites": [["La", "4e", 0.2453, 0.0228, 0.7497], ["Co", "2a", 0, 0, 0], ["Cr", "2d", 0.5, 0, 0.5], ["O", "4e", 0.1872, 0.2248, 0.4656], ["O", "4e", 0.2408, 0.7215, 0.4655], ["O", "4e", 0.3123, 0.0072, 0.2484]]}}, "notes_on_the_results": {"notes": ["The relaxed crystal is itself among the listed phases, one built by analogy with a form of La₂CoMnO₆.", "Occupations of the d shells' natural orbitals, out of 1 for each spin, with U = 2.3 eV on Co and 1 eV on Cr: Co, majority 0.99 × 3, 0.33 × 2 and minority 0.99 × 3, 0.29 × 2; Cr, majority 0.98 × 2, 0.97, 0.31 × 2 and minority 0.23 × 2, 0.11 × 3.", "The band gap is direct, at Γ. Both edges of the gap belong to the majority spin."]}, "run_times": {"relaxation_and_ground_state": ["The learned potential PET-OMat, first guess at the structure, which DFT may not use (20 atoms): 8 s on 4 vCPUs (Intel Xeon).", "r²SCAN+U single point, 9 runs (20 atoms): from 11 s (36 k-points, light settings) to 41 s (36 k-points, spin-polarised) on 4 vCPUs (AMD EPYC), summing to 3.6 min.", "r²SCAN+U single point, 17 runs (spin-polarised): from 14 s (20 atoms, 96 k-points, light settings) to 5.8 min (80 atoms, 24 k-points, light settings) on 16 vCPUs (AMD EPYC), summing to 22 min.", "r²SCAN+U search for the lowest filling of the orbitals, 2 runs (20 atoms, 12 k-points, spin-polarised, light settings): 7.0 to 7.6 min each on 4 vCPUs (AMD EPYC).", "r²SCAN+U relaxation, 2 runs (spin-polarised): 15 s (20 atoms, 36 k-points, 5 steps) and 2.5 min (40 atoms, 24 k-points, 6 steps) on 16 vCPUs (AMD EPYC).", "r²SCAN+U single point (40 atoms, 24 k-points, spin-polarised, light settings): 14 min on 16 vCPUs (AMD EPYC).", "r²SCAN+U single point with band energies, 2 runs (20 atoms, 192 k-points, spin-polarised): 31 s (bands at 36 k-points) and 38 s (bands at 97 k-points) on 16 vCPUs (AMD EPYC).", "Together these used 12 vCPU-hours."]}}